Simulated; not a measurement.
{"formula": "Ag2HgSiTeSe3", "space_group": "Cm", "property": "phonon spectrum", "method": {"name": "harmonic phonons by finite displacements in r²SCAN+rVV10", "program": "Our DFT code for the forces and phonopy 4.13 for the interpolation, with our own scripts for the force constants and sums", "known_error": "In our tests of r²SCAN, 11 of 136 crystals with a measured structure had an imaginary mode, and in 7 crystals whose lowest mode was at 20i to 73i cm⁻¹, VASP's lay within 9 cm⁻¹ of it."}, "notes": ["The band gap in r²SCAN+rVV10 is too small for Born charges, so the LO–TO splitting is left out near Γ, and the top of each band of modes may be too low. So may the highest frequency, and any gap between the bands may be too wide or not be real.", "The zone's boundary is listed only where a wave doubles the cell.", "A negative frequency is an imaginary one.", "Wavevectors q are in the reciprocal axes of the conventional cell.", "The values leave out spin–orbit coupling.", "The remaining notes are on the crystal's structure and ground state.", "r²SCAN+rVV10 puts Cu's and Ag's filled d levels too high, so such a compound's gap is typically 0.6 to 1.1 eV too narrow, and can close."], "caution": "Some of these results are doubtful; see the notes after them.", "values": {"has_imaginary_modes": null, "highest_frequency_cm-1": 429, "optical_frequencies_at_gamma_cm-1": [6, 24, 36, 42, 55, 60, 97, 105, 114, 130, 143, 146, 157, 160, 161, 178, 185, 202, 346, 372, 414], "frequencies_at_zone_boundary_cm-1": {"q = (1/2, 1/2, 1/2)": [-3, 24, 30, 32, 33, 47, 55, 60, 80, 103, 108, 113, 125, 137, 144, 153, 167, 169, 173, 181, 202, 347, 382, 414], "q = (1/2, 1/2, 0)": [9, 21, 27, 32, 36, 48, 54, 61, 76, 103, 106, 112, 129, 137, 141, 157, 163, 168, 175, 183, 202, 352, 386, 411], "q = (0, 0, 1/2)": [12, 17, 22, 25, 26, 35, 54, 59, 81, 96, 112, 116, 130, 138, 147, 154, 163, 168, 172, 178, 204, 352, 378, 422], "q = (1, 0, 1/2)": [16, 23, 23, 29, 32, 43, 44, 58, 83, 101, 113, 121, 123, 136, 145, 153, 155, 165, 171, 188, 205, 354, 388, 425], "q = (1, 0, 0)": [16, 22, 23, 28, 32, 40, 49, 54, 78, 106, 109, 121, 123, 136, 137, 160, 163, 167, 175, 179, 205, 361, 377, 429]}, "dispersion_cm-1": {"(ζ, 0, 0)": {"ζ = 0": [0, 0, 0, 6, 24, 36, 42, 55, 60, 97, 105, 114, 130, 143, 146, 157, 160, 161, 178, 185, 202, 346, 372, 414], "ζ = 1/4*": [-1, 15, 18, 28, 33, 36, 46, 58, 60, 99, 104, 112, 131, 143, 146, 152, 159, 166, 180, 182, 202, 350, 375, 416], "ζ = 1/2*": [9, 22, 24, 30, 32, 47, 55, 59, 72, 102, 104, 110, 128, 142, 144, 152, 161, 169, 175, 182, 202, 357, 380, 420], "ζ = 3/4*": [15, 22, 25, 29, 31, 46, 52, 56, 77, 106, 106, 116, 124, 139, 140, 156, 162, 170, 174, 181, 204, 361, 379, 426], "ζ = 1": [16, 22, 23, 28, 32, 40, 49, 54, 78, 106, 109, 121, 123, 136, 137, 160, 163, 167, 175, 179, 205, 361, 377, 429]}, "(0, ζ, 0)": {"ζ = 0": [0, 0, 0, 6, 24, 36, 42, 55, 60, 97, 105, 114, 130, 143, 146, 157, 160, 161, 178, 185, 202, 346, 372, 414], "ζ = 1/4*": [3, 11, 18, 26, 31, 37, 41, 55, 64, 96, 105, 115, 129, 142, 146, 156, 161, 165, 177, 185, 202, 346, 375, 412], "ζ = 1/2*": [-8, 21, 28, 30, 33, 42, 48, 59, 71, 96, 104, 119, 127, 140, 142, 154, 166, 169, 174, 184, 203, 349, 379, 413], "ζ = 3/4*": [12, 22, 24, 33, 34, 43, 47, 57, 76, 101, 108, 120, 125, 137, 140, 156, 165, 170, 173, 182, 205, 357, 378, 422], "ζ = 1": [16, 22, 23, 28, 32, 40, 49, 54, 78, 106, 109, 121, 123, 136, 137, 160, 163, 167, 175, 179, 205, 361, 377, 429]}, "(0, 0, ζ)": {"ζ = 0": [0, 0, 0, 6, 24, 36, 42, 55, 60, 97, 105, 114, 130, 143, 146, 157, 160, 161, 178, 185, 202, 346, 372, 414], "ζ = 1/8*": [5, 9, 11, 17, 28, 34, 43, 55, 60, 99, 104, 115, 130, 143, 147, 157, 160, 162, 177, 184, 203, 347, 373, 415], "ζ = 1/4*": [11, 17, 17, 22, 28, 35, 52, 59, 60, 102, 104, 116, 131, 141, 148, 156, 159, 164, 175, 182, 203, 349, 375, 418], "ζ = 3/8*": [14, 17, 21, 24, 25, 35, 54, 59, 73, 99, 109, 116, 130, 139, 148, 155, 161, 167, 173, 179, 203, 351, 377, 421], "ζ = 1/2": [12, 17, 22, 25, 26, 35, 54, 59, 81, 96, 112, 116, 130, 138, 147, 154, 163, 168, 172, 178, 204, 352, 378, 422]}}, "density_of_states": {"bin_width_cm-1": 25, "percent_of_modes": [10, 16, 9, 4, 12, 12, 15, 6, 4, 0, 0, 0, 0, 2, 3, 4, 4, 0], "percent_imaginary": 0.4}, "mean_frequency_cm-1": null, "zero_point_energy_meV_per_atom": null, "vibrational_entropy_J_per_K_mol_atoms": null, "isochoric_heat_capacity_J_per_K_mol_atoms": null}, "structure": {"cell": {"a": 8.509, "b": 8.251, "c": 7.282, "beta": 124.3}, "sites": [["Ag", "4b", 0, 0.2202, 0], ["Hg", "2a", 0.4348, 0, 0.4897], ["Si", "2a", 0.9454, 0, 0.4789], ["Te", "2a", 0.3035, 0, 0.7594], ["Se", "2a", 0.828, 0, 0.6915], ["Se", "4b", 0.3619, 0.2784, 0.2511]], "relaxed_in": "r²SCAN+rVV10", "starting_structure": "a calculated one from the Open Quantum Materials Database"}, "ground_state": {"method": "r²SCAN+rVV10", "program": "our DFT code", "energy_above_hull_meV_per_atom": 51, "magnetic_order": "none"}, "notes_on_the_results": {"notes": ["The force constants are from frozen waves at 6 distinct wavevectors, on a superlattice that is at least 11 Å across. The softest waves were calculated again with more k-points. One more wave was calculated, where the interpolation was imaginary. One further wave was calculated apart, and the interpolation doesn't use it.", "With so small a gap the electrons are smeared by 0.15 eV, as a metal's are, which can put some of them across it.", "It isn't settled whether any mode is imaginary. The lowest calculated mode is 3i cm⁻¹ at q = (1/2, 1/2, 1/2). That mode's stiffness is within the calculation's noise of zero. It has 50% of its kinetic energy on Ag, 25% on Hg, 13% on Te and 12% on Se. Ag moves furthest.", "The sums over the modes don't count as values, since they need every mode to be real, which is in doubt. With every imaginary mode, which is 0.4% of all, taken as a real one of the same size, the sums over the zone give a mean frequency of 136 cm⁻¹, a zero-point energy of 25.4 meV per atom, and at 298 K an entropy of 45.6 and a heat capacity of 23.6 J/(K·mol of atoms). The lowest gap in the spectrum runs from 83 to 95 cm⁻¹.", "The dispersion's lines are in the reciprocal axes of the conventional cell, and run from Γ up to the wave that doubles the primitive cell. A point with * is interpolated, which is least sure for the lowest branches, and can make a real mode imaginary. A mode with * that lies below the lowest calculated one may be the interpolation's own error. Here the interpolation may well make the lowest modes too soft. Without the LO–TO splitting, its longitudinal modes may be too low at ζ = 0, and any interpolated point is less sure.", "The remaining notes are on the crystal's structure and ground state.", "The crystal's relaxation moved far from the starting structure."]}, "run_times": {"this_property": ["Our DFT code, r²SCAN+rVV10 single point, 212 runs: from 26 s (8 atoms, 480 k-points) to 5.0 min (40 atoms, 98 k-points) on 16 vCPUs (AMD EPYC), summing to 6.3 h.", "phonopy, phonon spectrum and thermal properties from given force constants (8 atoms): 2 s on 4 vCPUs (AMD EPYC).", "phonopy, phonon density of states from given force constants (8 atoms): 2 s on 4 vCPUs (AMD EPYC).", "phonopy, phonon dispersion from given force constants (8 atoms): 1 s on 4 vCPUs (AMD EPYC).", "Together these used 101 vCPU-hours."]}}